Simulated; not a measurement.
{"formula": "Cr5O2(PO4)2", "space_group": "P-1", "property": "altermagnetism and spin splitting", "method": {"name": "r²SCAN+U (U = 1 eV on Cr)", "program": "dft", "known_error": "Its classing of a given order agreed with a second analysis for all 137 antiferromagnets in our tests, so it is as sure as the calculated order and structure."}, "notes": ["The remaining notes are on the crystal's structure and ground state.", "In our tests on oxides, the gap in r²SCAN with a U missed measured ones by 0.5 eV on average, and was about as often too wide as too narrow.", "r²SCAN+U can choose the wrong magnetic order, or give one to a crystal that really has none."], "values": {"is_altermagnet": false, "largest_spin_moment_within_a_sphere_μB": 3.05}, "structure": {"cell": {"a": 5.259, "b": 5.38, "c": 7.866, "alpha": 96.45, "beta": 90.85, "gamma": 109.64}, "sites": [["Cr", "1a", 0, 0, 0], ["Cr", "2i", 0.1158, 0.2546, 0.6316], ["Cr", "2i", 0.2885, 0.6343, 0.0418], ["P", "2i", 0.4468, 0.158, 0.2896], ["O", "2i", 0.0515, 0.3246, 0.8783], ["O", "2i", 0.1872, 0.1048, 0.3909], ["O", "2i", 0.3173, 0.6323, 0.6106], ["O", "2i", 0.3737, 0.2531, 0.1168], ["O", "2i", 0.4926, 0.0991, 0.7625]], "relaxed_in": "r²SCAN+U (U = 1 eV on Cr)", "starting_structure": "a calculated one from the Open Quantum Materials Database"}, "ground_state": {"method": "r²SCAN+U", "program": "dft", "energy_above_hull_meV_per_atom": 103, "magnetic_order": "antiferromagnetic"}, "notes_on_the_results": {"notes": ["In the calculated order, spins are opposed in all of the Cr1–Cr3 pairs at 2.90 Å and in all of the Cr3–Cr3 pairs at 2.92 Å. An element's sites are numbered as they come in the structure. The real crystal's pattern can be another.", "It isn't an altermagnet, since a translation takes one spin's atoms to the other's, which makes the two spins' bands the same at every k-point. None of the orders that were searched is one."]}}